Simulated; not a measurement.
{"formula": "CdSiSb2", "space_group": "I-42d", "property": "infrared spectrum", "method": {"name": "r²SCAN+rVV10, from the harmonic vibrations at Γ and the Born charges, with the response to a field in r²SCAN", "program": "dft", "known_error": "In our tests of r²SCAN on 200 measured infrared and Raman lines of 41 crystals, half of the frequencies were within 1.6% and nine in ten within 7%, soft ones worst, but no intensity was compared with a measurement."}, "notes": ["By symmetry, the optical modes are A1 + 3B1, seen in Raman spectra alone; 3B2 + 6E, seen in both Raman and infrared spectra; and 2A2, seen in neither.", "Only a few kinds of bond are examined in naming a mode's motion, so it may also stretch others.", "The lines are at their harmonic, transverse frequencies. Stability away from Γ wasn't calculated. Intensities are areas, averaged over directions and for a mole of the formula as it's written. A relative one has the largest as 100, and is null where symmetry forbids the line. Brackets give the direction of the field that is absorbed. Only the main shares of the kinetic energy are given.", "The values leave out spin–orbit coupling.", "The remaining notes are on the crystal's structure and ground state.", "Without spin–orbit coupling, a narrow gap in r²SCAN+rVV10 of a compound of Sb, Te, Hg or Tl can be too wide as well as too narrow.", "With spin–orbit coupling a gap in r²SCAN+rVV10 is usually too narrow, so it needn't be nearer the real one than the gap without."], "structure": {"cell": {"a": 6.318, "c": 11.984}, "sites": [["Cd", "4a", 0, 0, 0], ["Si", "4b", 0, 0, 0.5], ["Sb", "8d", 0.2788, 0.25, 0.125]], "relaxed_in": "r²SCAN+rVV10", "starting_structure": "a calculated one from the Alexandria database"}, "values": {"infrared_active_lines": 9, "strongest_line_cm-1": 338, "its_intensity_km_per_mol": 135, "total_intensity_km_per_mol": 341, "highest_polar_longitudinal_frequency_cm-1": 341, "lines": [{"frequency_cm-1": 37, "symmetry": "E (⊥ c)", "relative_intensity": 0, "raman_active": true, "kinetic_energy": "Cd 51%, Sb 48%"}, {"frequency_cm-1": 66, "symmetry": "B2 (∥ c)", "relative_intensity": 3, "raman_active": true, "kinetic_energy": "Sb 51%, Cd 37%"}, {"frequency_cm-1": 66, "symmetry": "B1", "relative_intensity": null, "raman_active": true, "kinetic_energy": "Cd 66%, Sb 31%"}, {"frequency_cm-1": 81, "symmetry": "E (⊥ c)", "relative_intensity": 5, "raman_active": true, "kinetic_energy": "Sb 72%, Cd 16%"}, {"frequency_cm-1": 138, "symmetry": "A2", "relative_intensity": null, "raman_active": false, "kinetic_energy": "Sb 100%"}, {"frequency_cm-1": 141, "symmetry": "A1", "relative_intensity": null, "raman_active": true, "kinetic_energy": "Sb 100%"}, {"frequency_cm-1": 145, "symmetry": "E (⊥ c)", "relative_intensity": 46, "raman_active": true, "kinetic_energy": "Cd 59%, Sb 37%"}, {"frequency_cm-1": 154, "symmetry": "A2", "relative_intensity": null, "raman_active": false, "kinetic_energy": "Sb 100%"}, {"frequency_cm-1": 163, "symmetry": "B1", "relative_intensity": null, "raman_active": true, "kinetic_energy": "Sb 64%, Cd 34%"}, {"frequency_cm-1": 164, "symmetry": "E (⊥ c)", "relative_intensity": 31, "raman_active": true, "kinetic_energy": "Sb 55%, Cd 45%"}, {"frequency_cm-1": 165, "symmetry": "B2 (∥ c)", "relative_intensity": 28, "raman_active": true, "kinetic_energy": "Sb 66%, Cd 33%"}, {"frequency_cm-1": 320, "symmetry": "B2 (∥ c)", "relative_intensity": 40, "raman_active": true, "kinetic_energy": "Si 81%, Sb 19%", "motion": "stretches Si–Sb"}, {"frequency_cm-1": 324, "symmetry": "E (⊥ c)", "relative_intensity": 0, "raman_active": true, "kinetic_energy": "Si 89%", "motion": "stretches Si–Sb"}, {"frequency_cm-1": 336, "symmetry": "B1", "relative_intensity": null, "raman_active": true, "kinetic_energy": "Si 95%", "motion": "stretches Si–Sb"}, {"frequency_cm-1": 338, "symmetry": "E (⊥ c)", "relative_intensity": 100, "raman_active": true, "kinetic_energy": "Si 86%", "motion": "stretches Si–Sb"}]}, "ground_state": {"method": "r²SCAN+rVV10", "program": "dft", "energy_above_hull_meV_per_atom": 79, "magnetic_order": "none"}, "notes_on_the_results": {"notes": ["The Born charges, as means over directions and each element's atoms, are 1.97 for Cd, 1.09 for Si and −1.53 for Sb."]}, "run_times": {"this_property": ["r²SCAN+rVV10 finite-difference Γ-point phonons with their ground state (8 atoms, 200 k-points): 99 s on 16 vCPUs (AMD EPYC).", "r²SCAN DFPT permittivity and Born charges with their ground state (8 atoms, 200 k-points, further k-points of its own for the field's response): 52 s on 16 vCPUs (AMD EPYC).", "Together these used 40 vCPU-minutes."]}}